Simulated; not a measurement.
{"material": "Rh(111) on NbN(001) (rock salt structure)", "family": "metal films on conducting carbides and nitrides", "design": {"metal": "Rh(111)", "substrate": "NbN(001)"}, "interface": "Rh(111) on NbN(001) (rock salt structure)", "metal_structure": "fcc", "model": "A clean film on a clean face, at 0 K. It is strained to a common cell with at least six of its atoms to a layer, and never to a smaller one or a multiple of that, even where the two lattices match, so it usually meets the face at many different sites. The work of adhesion is the work to part them, or twice the metal's surface energy if that is less. The contact angle follows from it by the Young–Dupré equation.", "method": "r²SCAN+rVV10 with PAW at 450 eV, in the DFT code. The learned potential PET-MAD searched for the face's reconstruction and the film's placing, and DFT relaxed the lowest that it found, with the ceramic's lower half held and the film's outer layers rigid. There is no dipole correction. Each material's crystal and surface energy, and an insulator's band edges, were calculated once beforehand, and aren't among this design's timed runs.", "check_against_measurements": {"summary": "The work of adhesion was compared with published wetting, mostly read at second hand (Samsonov 1980, Xiao 1996, Nicholas 1998, Frage 2002, and others). Nearly all is of liquid drops, whose works were divided by 0.78, the median ratio of the liquids' measured tensions to the calculated surface energies. Only six pairs on these crystals were scored, too few for a verdict. Changes between Ag, Cu, Co and Ni on TiN were 0.89 J/m² off, against 1.68 for predicting none. The one change of substrate was 2.7 J/m² off, against a single doubtful angle for Co on ZrN, so the least change is supported only for a change of metal. On TiN and TiC, Ag, Cu, Co and Sn came out 0.5 to 1.2 J/m² too high. Pairs that reacted in the laboratory or were disputed were left out, though some are allowed here, such as Co on TiC. The angle was not scored, and the height is unchecked. Those six are all on the rock salt structure. Two that were found later, Cu on Mo₂C and Ag on Ti₂SnC, were missed by 0.1 and 0.2 J/m². The second was calculated to wet fully, so its value is just twice silver's surface energy. The other structures are unchecked, as are films of Sb, Bi and compounds.", "properties": {"work of adhesion": {"bar": "missed, with an error in a change of 1.30 J/m² where at most 0.45 was allowed, on 4 independent changes where 8 were needed", "least_change_taken_as_resolved": "1.5 J/m²"}}}, "work_of_adhesion_J_per_m2": 3.61, "work_to_part_J_per_m2": 3.61, "work_to_part_before_sides_relax_J_per_m2": 6.52, "work_to_part_by_PET_MAD_J_per_m2": 2.86, "given_back_as_sides_relax_J_per_m2": {"film": 0.15, "ceramic": 2.76}, "contact_angle_degrees": 69, "metal_surface_energy_J_per_m2": 2.67, "ceramic_surface_energy_mean_of_both_faces_J_per_m2": 1.52, "first_layer_above_highest_ceramic_atom_angstrom": 2.15, "first_layer_to_nearest_ceramic_atom": {"Rh–N": {"least_angstrom": 2.8, "mean_angstrom": 3.01, "film_atoms": 15, "film_atoms_near_the_least": 12, "near_means_within_angstrom": 0.35}, "Rh–Nb": {"least_angstrom": 2.26, "mean_angstrom": 2.53, "film_atoms": 15, "film_atoms_near_the_least": 10, "near_means_within_angstrom": 0.35}}, "in_the_top_angstrom_of_a_cell_of_the_bare_face": "1 N and 1 Nb", "area_angstrom2": 96.9, "film_principal_strains": [0.0396, 0.0004], "angle_as_laid_between_film_shortest_in_plane_bond_and_face_shortest_repeat_degrees": 4.4, "k_mesh": [3, 3, 1], "structure_relaxed_by_PET_MAD": {"cell_angstrom": [[3.113, 9.34, 0.0], [-9.34, 3.113, 0.0], [0.0, 0.0, 26.94]], "elements": ["N", "N", "N", "N", "N", "N", "N", "N", "N", "N", "Nb", "Nb", "Nb", "Nb", "Nb", "Nb", "Nb", "Nb", "Nb", "Nb", "N", "N", "N", "N", "N", "N", "N", "N", "N", "N", "Nb", "Nb", "Nb", "Nb", "Nb", "Nb", "Nb", "Nb", "Nb", "Nb", "N", "N", "N", "N", "N", "N", "N", "N", "N", "N", "Nb", "Nb", "Nb", "Nb", "Nb", "Nb", "Nb", "Nb", "Nb", "Nb", "N", "N", "N", "N", "N", "N", "N", "N", "N", "N", "Nb", "Nb", "Nb", "Nb", "Nb", "Nb", "Nb", "Nb", "Nb", "Nb", "Rh", "Rh", "Rh", "Rh", "Rh", "Rh", "Rh", "Rh", "Rh", "Rh", "Rh", "Rh", "Rh", "Rh", "Rh", "Rh", "Rh", "Rh", "Rh", "Rh", "Rh", "Rh", "Rh", "Rh", "Rh", "Rh", "Rh", "Rh", "Rh", "Rh", "Rh", "Rh", "Rh", "Rh", "Rh", "Rh", "Rh", "Rh", "Rh", "Rh", "Rh", "Rh", "Rh", "Rh", "Rh", "Rh", "Rh", "Rh", "Rh", "Rh", "Rh", "Rh", "Rh", "Rh", "Rh", "Rh", "Rh", "Rh", "Rh", "Rh"], "positions_angstrom": [[-4.687, 4.677, 5.5], [-4.687, 7.791, 5.5], [-4.687, 10.904, 5.5], [-1.573, 4.677, 5.5], [-1.573, 7.791, 5.5], [-4.687, 1.564, 5.5], [-7.8, 4.677, 5.5], [1.54, 4.677, 5.5], [1.54, 7.791, 5.5], [-1.574, 1.564, 5.5], [-6.245, 3.12, 5.794], [-6.245, 6.233, 5.794], [-6.245, 9.346, 5.794], [-3.132, 3.12, 5.794], [-3.132, 6.233, 5.794], [-3.132, 9.346, 5.794], [-0.018, 0.006, 5.794], [-0.018, 3.12, 5.794], [-0.018, 6.233, 5.794], [-0.018, 9.346, 5.794], [-6.227, 3.114, 7.846], [-6.227, 6.227, 7.846], [-6.227, 9.34, 7.846], [-3.113, 3.114, 7.846], [-3.113, 6.227, 7.846], [-3.114, 9.34, 7.846], [-0.0, 0.0, 7.846], [-0.0, 3.114, 7.846], [-0.0, 6.227, 7.846], [-0.0, 9.34, 7.846], [-4.67, 4.67, 7.847], [-4.67, 7.784, 7.847], [-4.67, 10.897, 7.847], [-1.557, 4.67, 7.847], [-1.557, 7.784, 7.847], [-4.67, 1.557, 7.847], [-7.784, 4.67, 7.847], [1.557, 4.67, 7.847], [1.557, 7.784, 7.847], [-1.557, 1.557, 7.847], [-4.63, 4.724, 10.146], [-4.735, 7.729, 10.148], [-4.617, 10.942, 10.134], [-1.609, 4.623, 10.149], [-1.5, 7.839, 10.152], [-4.723, 1.501, 10.143], [-7.836, 4.606, 10.13], [1.609, 4.728, 10.114], [1.498, 7.739, 10.125], [-1.504, 1.62, 10.135], [-6.165, 3.156, 10.054], [-6.3, 6.159, 10.046], [-6.165, 9.408, 10.05], [-3.183, 3.065, 10.048], [-3.061, 6.295, 10.035], [-3.177, 9.269, 10.045], [-0.06, -0.058, 10.055], [0.065, 3.168, 10.049], [-0.065, 6.173, 10.045], [0.062, 9.424, 10.046], [-6.214, 3.081, 12.161], [-6.283, 6.185, 12.156], [-6.238, 9.36, 12.138], [-3.146, 3.138, 12.142], [-3.106, 6.252, 12.13], [-3.117, 9.293, 12.141], [-9.355, 3.098, 12.14], [0.036, 3.12, 12.138], [0.019, 6.226, 12.151], [0.034, 9.406, 12.156], [-4.665, 4.721, 12.673], [-4.662, 7.766, 12.679], [-4.646, 10.804, 12.704], [-1.587, 4.697, 12.655], [-1.558, 7.76, 12.648], [-4.671, 1.547, 12.684], [-7.775, 4.562, 12.665], [-7.787, 7.771, 12.611], [1.548, 7.858, 12.632], [-1.567, 1.664, 12.683], [-7.248, 15.884, 14.866], [-7.379, 13.208, 14.937], [-4.446, 19.866, 14.905], [-4.672, 17.192, 14.893], [-9.439, 17.363, 14.862], [-9.645, 14.631, 14.853], [-9.942, 11.94, 14.821], [-7.073, 18.59, 14.819], [-11.664, 18.866, 14.837], [-11.895, 16.177, 14.844], [-12.152, 13.481, 14.869], [-9.244, 20.093, 14.868], [-4.915, 14.512, 14.93], [-14.426, 14.937, 14.936], [-11.481, 21.576, 14.879], [-6.263, 17.215, 17.127], [-6.477, 14.518, 17.153], [-6.675, 11.816, 17.159], [-3.754, 18.466, 17.138], [-8.529, 18.683, 17.107], [-8.746, 15.986, 17.122], [-8.962, 13.279, 17.127], [-6.057, 19.918, 17.116], [-10.832, 20.126, 17.131], [-11.043, 17.424, 17.118], [-11.244, 14.738, 17.122], [-8.331, 21.383, 17.109], [-13.297, 18.893, 17.129], [-13.514, 16.202, 17.142], [-13.736, 13.495, 17.146], [-5.35, 18.517, 19.253], [-5.557, 15.819, 19.253], [-5.765, 13.121, 19.253], [-5.972, 10.422, 19.253], [-7.633, 19.97, 19.253], [-7.84, 17.272, 19.253], [-8.048, 14.574, 19.253], [-8.256, 11.875, 19.253], [-9.916, 21.423, 19.253], [-10.124, 18.725, 19.253], [-10.331, 16.026, 19.253], [-10.539, 13.328, 19.253], [-12.407, 20.178, 19.253], [-12.614, 17.479, 19.253], [-12.822, 14.781, 19.253], [-7.149, 15.888, 21.44], [-7.356, 13.19, 21.44], [-4.45, 19.832, 21.44], [-4.658, 17.134, 21.44], [-9.432, 17.341, 21.44], [-9.639, 14.643, 21.44], [-9.847, 11.944, 21.44], [-6.941, 18.586, 21.44], [-11.715, 18.794, 21.44], [-11.922, 16.096, 21.44], [-12.13, 13.397, 21.44], [-9.224, 20.039, 21.44], [-4.865, 14.435, 21.44], [-14.413, 14.85, 21.44], [-11.507, 21.492, 21.44]]}, "structure_relaxed_by_DFT": {"cell_angstrom": [[3.113, 9.34, 0.0], [-9.34, 3.113, 0.0], [0.0, 0.0, 26.94]], "elements": ["N", "N", "N", "N", "N", "N", "N", "N", "N", "N", "Nb", "Nb", "Nb", "Nb", "Nb", "Nb", "Nb", "Nb", "Nb", "Nb", "N", "N", "N", "N", "N", "N", "N", "N", "N", "N", "Nb", "Nb", "Nb", "Nb", "Nb", "Nb", "Nb", "Nb", "Nb", "Nb", "N", "N", "N", "N", "N", "N", "N", "N", "N", "N", "Nb", "Nb", "Nb", "Nb", "Nb", "Nb", "Nb", "Nb", "Nb", "Nb", "N", "N", "N", "N", "N", "N", "N", "N", "N", "N", "Nb", "Nb", "Nb", "Nb", "Nb", "Nb", "Nb", "Nb", "Nb", "Nb", "Rh", "Rh", "Rh", "Rh", "Rh", "Rh", "Rh", "Rh", "Rh", "Rh", "Rh", "Rh", "Rh", "Rh", "Rh", "Rh", "Rh", "Rh", "Rh", "Rh", "Rh", "Rh", "Rh", "Rh", "Rh", "Rh", "Rh", "Rh", "Rh", "Rh", "Rh", "Rh", "Rh", "Rh", "Rh", "Rh", "Rh", "Rh", "Rh", "Rh", "Rh", "Rh", "Rh", "Rh", "Rh", "Rh", "Rh", "Rh", "Rh", "Rh", "Rh", "Rh", "Rh", "Rh", "Rh", "Rh", "Rh", "Rh", "Rh", "Rh"], "positions_angstrom": [[-4.687, 4.677, 5.5], [-4.687, 7.791, 5.5], [-4.687, 10.904, 5.5], [-1.573, 4.677, 5.5], [-1.573, 7.791, 5.5], [-4.687, 1.564, 5.5], [-7.8, 4.677, 5.5], [1.54, 4.677, 5.5], [1.54, 7.791, 5.5], [-1.574, 1.564, 5.5], [-6.245, 3.12, 5.794], [-6.245, 6.233, 5.794], [-6.245, 9.346, 5.794], [-3.132, 3.12, 5.794], [-3.132, 6.233, 5.794], [-3.132, 9.346, 5.794], [-0.018, 0.006, 5.794], [-0.018, 3.12, 5.794], [-0.018, 6.233, 5.794], [-0.018, 9.346, 5.794], [-6.227, 3.114, 7.846], [-6.227, 6.227, 7.846], [-6.227, 9.34, 7.846], [-3.113, 3.114, 7.846], [-3.113, 6.227, 7.846], [-3.114, 9.34, 7.846], [0.0, 0.0, 7.846], [0.0, 3.114, 7.846], [0.0, 6.227, 7.846], [0.0, 9.34, 7.846], [-4.67, 4.67, 7.847], [-4.67, 7.784, 7.847], [-4.67, 10.897, 7.847], [-1.557, 4.67, 7.847], [-1.557, 7.784, 7.847], [-4.67, 1.557, 7.847], [-7.784, 4.67, 7.847], [1.557, 4.67, 7.847], [1.557, 7.784, 7.847], [-1.557, 1.557, 7.847], [-4.656, 4.727, 10.144], [-4.75, 7.753, 10.16], [-4.621, 10.904, 10.133], [-1.593, 4.633, 10.146], [-1.512, 7.83, 10.164], [-4.724, 1.508, 10.138], [-7.809, 4.598, 10.121], [1.568, 4.725, 10.11], [1.487, 7.776, 10.108], [-1.516, 1.595, 10.128], [-6.154, 3.13, 10.038], [-6.322, 6.187, 10.028], [-6.221, 9.421, 10.034], [-3.186, 3.079, 10.026], [-3.085, 6.297, 10.02], [-3.161, 9.246, 10.03], [-0.028, -0.071, 10.037], [0.068, 3.128, 10.028], [-0.079, 6.199, 10.033], [0.024, 9.44, 10.034], [-6.224, 3.053, 12.105], [-6.288, 6.176, 12.116], [-6.262, 9.361, 12.106], [-3.148, 3.151, 12.096], [-3.118, 6.245, 12.095], [-3.12, 9.301, 12.103], [-9.354, 3.088, 12.096], [0.027, 3.096, 12.1], [0.015, 6.25, 12.114], [0.006, 9.435, 12.106], [-4.673, 4.715, 12.63], [-4.674, 7.76, 12.627], [-4.657, 10.802, 12.653], [-1.585, 4.703, 12.61], [-1.565, 7.771, 12.623], [-4.682, 1.562, 12.684], [-7.773, 4.56, 12.668], [-7.792, 7.775, 12.594], [1.52, 7.862, 12.637], [-1.576, 1.662, 12.63], [-7.245, 15.891, 14.814], [-7.371, 13.208, 14.864], [-4.421, 19.869, 14.893], [-4.652, 17.204, 14.853], [-9.427, 17.352, 14.809], [-9.625, 14.617, 14.821], [-9.916, 11.92, 14.773], [-7.073, 18.584, 14.784], [-11.647, 18.879, 14.796], [-11.9, 16.185, 14.784], [-12.146, 13.476, 14.832], [-9.233, 20.101, 14.816], [-4.899, 14.533, 14.91], [-14.408, 14.953, 14.866], [-11.464, 21.585, 14.823], [-6.257, 17.21, 17.054], [-6.48, 14.503, 17.08], [-6.665, 11.809, 17.079], [-3.741, 18.462, 17.073], [-8.536, 18.684, 17.043], [-8.75, 15.985, 17.054], [-8.952, 13.283, 17.058], [-6.045, 19.918, 17.046], [-10.829, 20.134, 17.067], [-11.041, 17.433, 17.054], [-11.242, 14.747, 17.052], [-8.326, 21.388, 17.045], [-13.278, 18.902, 17.061], [-13.507, 16.21, 17.068], [-13.732, 13.503, 17.075], [-5.343, 18.521, 19.183], [-5.55, 15.823, 19.183], [-5.758, 13.125, 19.183], [-5.965, 10.426, 19.183], [-7.626, 19.974, 19.183], [-7.833, 17.276, 19.183], [-8.041, 14.578, 19.183], [-8.248, 11.879, 19.183], [-9.909, 21.427, 19.183], [-10.116, 18.729, 19.183], [-10.324, 16.03, 19.183], [-10.532, 13.332, 19.183], [-12.4, 20.182, 19.183], [-12.607, 17.483, 19.183], [-12.815, 14.785, 19.183], [-7.142, 15.892, 21.37], [-7.349, 13.194, 21.37], [-4.443, 19.836, 21.37], [-4.651, 17.138, 21.37], [-9.425, 17.345, 21.37], [-9.632, 14.647, 21.37], [-9.84, 11.948, 21.37], [-6.934, 18.59, 21.37], [-11.708, 18.798, 21.37], [-11.915, 16.1, 21.37], [-12.123, 13.401, 21.37], [-9.217, 20.043, 21.37], [-4.858, 14.439, 21.37], [-14.406, 14.854, 21.37], [-11.5, 21.496, 21.37]]}, "notes_on_the_results": {"warnings": ["The ceramic's top, from which the height is taken, is at its highest Nb, and 0.27 Å above the bare face's. Of the atoms in its outer 1 Å, 10 of 10 Nb have risen by 0.48 to 0.57 Å and 10 of 10 N have sunk by 0.28 to 0.31 Å.", "The ceramic itself would cleave for less than the work of adhesion, at 3.03 J/m²."]}, "run_times": ["search of a film's placings with PET-MAD (140 atoms): 112 s on 16 vCPUs (AMD EPYC).", "r²SCAN+rVV10 relaxation of a slab, 6 runs (60 to 140 atoms): 65 to 1,766 s each on 16 vCPUs (Intel Xeon)."]}